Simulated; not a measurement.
{"formula": "Sr2V2O7", "space_group": "P-1", "property": "spin–orbit splittings at the band edges", "method": {"name": "r²SCAN with spin–orbit coupling", "program": "dft", "known_error": "In our tests on 11 semiconductors with no atom heavier than tellurium, r²SCAN's split-off energies were typically 5% under the measured ones (in Carrier and Wei, arXiv:cond-mat/0403409), while its gaps are usually too narrow, and its spin splittings have had only one test against measurement (Sakano et al., arXiv:1205.3005)."}, "notes": ["The bands, and so the gap, were made self-consistent with spin–orbit coupling, with no atom moved.", "The crystal has an inversion, which with time reversal keeps every level twofold, so no band's spins are split.", "Coordinates of k are in the reciprocal axes of the conventional cell.", "The remaining notes are on the crystal's structure and ground state.", "In our tests on thirteen oxides of pentavalent V, the gap in r²SCAN was from 13% narrower than the measured one to 30% wider, and more often wider."], "structure": {"cell": {"a": 7.051, "b": 7.098, "c": 12.981, "alpha": 99.21, "beta": 93.59, "gamma": 90.84}, "sites": [["Sr", "2i", 0.0751, 0.3419, 0.3444], ["Sr", "2i", 0.2469, 0.7335, 0.1536], ["Sr", "2i", 0.329, 0.2857, 0.6389], ["Sr", "2i", 0.3656, 0.874, 0.862], ["V", "2i", 0.1581, 0.8188, 0.4172], ["V", "2i", 0.1649, 0.196, 0.0891], ["V", "2i", 0.2205, 0.3987, 0.8909], ["V", "2i", 0.4453, 0.802, 0.6132], ["O", "2i", 0.0088, 0.3266, 0.5455], ["O", "2i", 0.0075, 0.8715, 0.8407], ["O", "2i", 0.0495, 0.9711, 0.3505], ["O", "2i", 0.0732, 0.2826, 0.9722], ["O", "2i", 0.0742, 0.4341, 0.7887], ["O", "2i", 0.3004, 0.6747, 0.3405], ["O", "2i", 0.3013, 0.3628, 0.1651], ["O", "2i", 0.3025, 0.6585, 0.6705], ["O", "2i", 0.3042, 0.9362, 0.5304], ["O", "2i", 0.3089, 0.0091, 0.0534], ["O", "2i", 0.3132, 0.6032, 0.9575], ["O", "2i", 0.3842, 0.3183, 0.4508], ["O", "2i", 0.3914, 0.2525, 0.8405], ["O", "2i", 0.4587, 0.034, 0.2901]], "relaxed_in": "r²SCAN", "starting_structure": "a calculated one from the Materials Project"}, "values": {"r²SCAN_gap_without_the_coupling_eV": 3.82, "r²SCAN_gap_with_the_coupling_eV": 3.82, "valence_top_at": "zone-boundary point k = (0, 0.5, −0.5)", "conduction_bottom_at": "zone-boundary point k = (0.5, 0, −0.5)", "valence_spin_splitting_meV": 0, "valence_spin_splitting_coefficient_α_eV_Å": 0, "conduction_spin_splitting_meV": 0, "conduction_spin_splitting_coefficient_α_eV_Å": 0}, "measured": ["Measured: band gap 2.97 eV (powder, UV-visible absorption edge)."], "ground_state": {"method": "r²SCAN", "program": "dft", "energy_above_hull_meV_per_atom": 0, "magnetic_order": "none"}, "notes_on_the_results": {"notes": ["Without the coupling, neither edge is a threefold level that lies clear of the other bands, so no split-off energy is given."]}, "run_times": {"this_property": ["r²SCAN+SOC single point with band energies (44 atoms, 18 k-points, with a search for the band edges): 2.3 h on 16 vCPUs (Intel Xeon)."]}}